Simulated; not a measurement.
{"material": "Rh on InGaP₂(001)", "family": "semiconductors under one contact", "design": {"semiconductor": "InGaP2", "face": "(001)", "contact": "Rh"}, "name": "Rh on InGaP₂(001)", "semiconductor": "InGaP2", "semiconductor_face": "(001)", "contact": "Rh", "contact_structure": "fcc", "contact_space_group": "Fm-3m", "spin": "none, so any magnetic order is left out", "terminating_element": null, "segregated_element": null, "method": "Periodic cells of alternating semiconductor and contact, each with two interfaces and its own orientation of the contact, which takes the strain. The learned potential PET-MAD chose each cell's endings and arrangement. Our DFT code then relaxed all but the semiconductor's middle in r²SCAN (PAW, 480 eV). A barrier joins r²SCAN's Fermi level to the bulk's HSE06 band edges through the electrostatic potential in that middle, with spin–orbit coupling in the valence edge. It and the interface energy are means of the cell's two interfaces. The interface energy is against the bulk semiconductor and the strained contact, whose strain energy is the learned potential's, at the chemical potentials given, which are in the middle of any range that is left free, and against the pure element for any added atoms. That with no reservoir has each cell at the potentials that favour it least, of those that the two crystals allow with the difference between the two mixed elements held as given. A relaxation has settled once its forces are under 0.12 eV/Å and the next step promises under 0.03 eV, or once they are under 0.35 eV/Å and two steps have gained under 0.03 eV.", "check_against_measurements": {"summary": "The calculated electron barriers were compared with 84 published values, for cleanly laid metals and a few silicides on 16 semiconductors, and their difference between two semiconductors under one contact was 0.42 eV off (root mean square), or 0.38 eV without two partly finished cases. Diamond, SiC, GaN and ZnO were then set aside, as their barriers had been 0.6 to 1.2 eV off in separate checks of changing the contact, and on the other eleven it was 0.30 eV off, against 0.58 eV for predicting none, with barriers that were 0.16 eV too low on average, and nearly 0.4 eV on ZnS, ZnTe and CdTe. The difference between two contacts on one III–V crystal was worse than predicting none, and so was that between two nitrides or other such compounds on Si or Ge. On Ge, counting a later comparison, six of the seven contacts that were calculated under 0.35 eV measure 0.49 to 0.60. The ordered alloys, InAs, GaSb, AlSb, AlP, BP, BAs, BeTe, CdSe, the polar faces of CdS, compound contacts on any of these but Si and Ge, hole barriers, interface energies and the effect of changing the face are unchecked.", "properties": {"electron barrier": {"bar": "missed, with an error in a change of 0.42 eV, against a bar of 0.40 and 1.50 for predicting no change, once two partly finished cases are counted", "least_change_taken_as_resolved": "0.45 eV"}}, "failed": {"a barrier's change between two contacts on one III–V crystal": "an error in a change of 0.22 eV, against a bar of 0.40 and 0.17 for predicting no change", "a barrier's change between two nitrides or other such compounds on Si or Ge": "an error in a change of 0.36 eV, against a bar of 0.40 and 0.26 for predicting no change"}}, "notes": ["every interface is clean and at 0 K; the search lets the outer 3 to 4 Å of each crystal mix, which for a reactive metal can take up most or all of the contact, as that may be only 11 Å thick", "the search is short and can miss the lowest arrangement, and the barriers have no image lowering or band bending", "the k-mesh is shifted to leave out the zone's centre, so states at a band's very edge aren't sampled; a negative barrier means that the Fermi level lies in the band, and its size is rough", "VASP supplied the band edges' small steps from the k-mesh to the true extrema, and the spin–orbit shift", "the two mixed elements' chemical potentials differ as the energies of formation of InP and GaP do, or as nearly as the contact allows", "InGaP₂ is an ordered crystal, which stands for the alloy with equal parts"], "caution": "Some of these results are doubtful; see the notes after them.", "electron_barrier_eV": 0.93, "hole_barrier_eV": 0.81, "hse06_band_gap_eV": 1.73, "interface_energy_J_per_m2": -1.06, "interface_energy_with_no_reservoir_J_per_m2": -0.83, "values_are": "means over the cells", "cells_without_a_result": 0, "barrier_standard_error_eV": 0.07, "barrier_standard_error_is": "from the 0.14 eV by which such a contact's cells usually scatter", "chemical_potentials_against_the_elements_eV": {"In": -0.35, "Ga": -0.64, "P": -0.35, "Rh": 0.0}, "cells": [{"contact_face": "(100)", "contact_strains_percent": [-0.7, -0.7], "area_angstrom2": 64.1, "formula": "Ga15In16P37Rh63", "electron_barrier_eV": 0.8, "hole_barrier_eV": 0.93, "interface_energy_J_per_m2": -0.95, "rough_electron_barriers_at_the_semiconductors_upper_and_lower_faces_from_the_field_in_its_middle_eV": [0.65, 0.95], "depth_of_the_deepest_atom_whose_bonding_differs_from_the_bulks_angstrom": 5.7, "k_mesh": [4, 4, 1], "largest_force_eV_per_angstrom": 0.092, "relaxation_settled": true, "thickest_mixed_layer_angstrom": 4.3, "contact_atoms": 63, "contact_atoms_over_3.6_angstrom_from_the_semiconductors": 21, "structure_from_the_learned_potential": {"lattice_angstrom": [[8.004, 0.0, 0.0], [0.0, 8.004, 0.0], [3.47, 0.836, 36.054]], "species": ["Rh", "Rh", "Rh", "Rh", "Rh", "Rh", "Rh", "Rh", "Rh", "P", "P", "P", "P", "Rh", "Rh", "Rh", "Rh", "Rh", "Rh", "P", "Rh", "In", "Rh", "In", "In", "In", "P", "P", "P", "P", "Ga", "Ga", "Ga", "Ga", "P", "P", "P", "P", "In", "In", "In", "In", "P", "P", "P", "P", "Ga", "Ga", "Ga", "Ga", "P", "P", "P", "P", "In", "In", "In", "In", "P", "P", "P", "P", "Ga", "Ga", "Ga", "Ga", "P", "P", "P", "P", "In", "In", "In", "In", "Rh", "P", "P", "P", "Rh", "Ga", "Rh", "Rh", "Rh", "Ga", "P", "Rh", "Rh", "Rh", "Rh", "Rh", "Ga", "P", "P", "P", "P", "Rh", "Rh", "Rh", "Rh", "Rh", "Rh", "Rh", "Rh", "Rh", "Rh", "Rh", "Rh", "Rh", "Rh", "Rh", "Rh", "Rh", "Rh", "Rh", "Rh", "Rh", "Rh", "Rh", "Rh", "Rh", "Rh", "Rh", "Rh", "Rh", "Rh", "Rh", "Rh", "Rh", "Rh", "Rh", "Rh"], "cartesian_positions_angstrom": [[1.47, 6.892, -14.586], [4.172, 1.621, -14.484], [1.514, 1.544, -14.599], [4.171, 4.318, -14.408], [6.827, 4.222, -14.484], [6.838, 1.568, -14.486], [6.79, 6.885, -14.436], [1.471, 4.253, -14.469], [4.154, 6.998, -14.224], [0.263, 0.247, -13.148], [2.763, 2.899, -13.16], [2.745, 5.706, -12.938], [4.489, 0.515, -12.49], [5.544, 5.471, -12.349], [5.455, 2.705, -12.358], [0.448, 5.771, -12.305], [0.654, 2.436, -12.227], [2.338, 7.904, -12.057], [6.5, 7.996, -11.79], [7.114, 4.05, -11.663], [3.216, 4.162, -11.394], [2.036, 1.676, -10.001], [0.415, 4.033, -9.873], [1.92, 6.374, -9.921], [6.002, 1.76, -9.864], [5.921, 6.305, -9.832], [0.016, 2.055, -8.349], [7.928, 5.97, -8.308], [3.974, 1.988, -8.365], [3.912, 6.006, -8.341], [0.06, 0.019, -7.013], [-0.006, 3.998, -6.957], [4.023, 8.009, -7.023], [3.969, 3.993, -7.063], [6.032, 0.002, -5.73], [5.962, 3.999, -5.723], [2.038, 8.007, -5.704], [2.008, 4.0, -5.703], [6.003, 6.003, -4.164], [6.003, 2.001, -4.164], [2.001, 6.003, -4.164], [2.001, 2.001, -4.164], [8.004, 6.003, -2.616], [0.0, 2.001, -2.616], [4.002, 6.003, -2.616], [4.002, 2.001, -2.616], [0.0, 0.0, -1.308], [0.0, 4.002, -1.308], [4.002, 8.004, -1.308], [4.002, 4.002, -1.308], [6.003, 0.0, 0.0], [6.003, 4.002, 0.0], [2.001, 8.004, 0.0], [2.001, 4.002, 0.0], [6.003, 6.003, 1.549], [6.003, 2.001, 1.549], [2.001, 6.003, 1.549], [2.001, 2.001, 1.549], [8.004, 6.003, 3.098], [0.0, 2.001, 3.098], [4.002, 6.003, 3.098], [4.002, 2.001, 3.098], [0.0, 0.0, 4.406], [0.0, 4.002, 4.406], [4.002, 8.004, 4.406], [4.002, 4.002, 4.406], [6.004, -0.072, 5.668], [5.961, 4.05, 5.725], [2.038, 7.95, 5.743], [1.983, 4.117, 5.778], [2.447, 1.993, 7.094], [5.845, 1.962, 7.115], [5.687, 6.029, 7.336], [2.57, 6.163, 7.468], [0.984, 4.077, 8.283], [-0.077, 2.076, 8.627], [7.744, 5.986, 8.887], [4.301, 1.016, 9.122], [0.346, 8.104, 9.573], [3.448, 4.244, 9.631], [4.352, 6.685, 9.699], [2.296, 2.079, 9.779], [6.147, 1.684, 10.198], [7.374, 3.845, 10.341], [2.448, 7.82, 10.262], [1.634, 5.802, 10.321], [7.098, 6.204, 11.141], [5.123, 4.186, 11.423], [3.843, 0.855, 11.652], [1.198, 3.707, 11.972], [0.978, 1.213, 11.996], [5.054, 6.392, 12.001], [3.327, 3.041, 12.069], [6.246, 1.25, 12.439], [1.078, 6.227, 12.507], [7.619, 7.749, 13.497], [4.939, 2.511, 13.768], [7.576, 5.044, 13.802], [4.965, 7.755, 13.821], [2.296, 7.75, 13.818], [7.626, 2.434, 13.872], [4.926, 5.129, 13.973], [2.334, 5.065, 14.007], [2.306, 2.407, 14.047], [3.618, 6.437, 15.835], [3.642, 3.746, 15.925], [3.644, 1.088, 15.825], [0.923, 6.436, 15.773], [0.93, 3.759, 15.824], [0.911, 1.042, 15.787], [6.294, 6.438, 15.771], [6.276, 3.738, 15.816], [6.292, 1.076, 15.79], [2.267, 5.103, 17.746], [2.257, 2.412, 17.717], [2.26, 7.757, 17.675], [7.622, 5.085, 17.692], [7.633, 2.408, 17.717], [7.612, 7.734, 17.72], [4.95, 5.1, 17.729], [4.979, 2.391, 17.759], [4.964, 7.745, 17.749], [0.953, 3.781, 19.636], [0.957, 1.071, 19.673], [0.937, 6.437, 19.644], [6.314, 3.791, 19.597], [6.321, 1.065, 19.633], [6.319, 6.401, 19.632], [3.593, 3.755, 19.617], [3.565, 1.067, 19.577], [3.573, 6.426, 19.63]]}, "structure_relaxed_in_r2scan": {"lattice_angstrom": [[8.004, 0.0, 0.0], [0.0, 8.004, 0.0], [3.431, 0.796, 36.159]], "species": ["Rh", "Rh", "Rh", "Rh", "Rh", "Rh", "Rh", "Rh", "Rh", "P", "P", "P", "P", "Rh", "Rh", "Rh", "Rh", "Rh", "Rh", "P", "Rh", "In", "Rh", "In", "In", "In", "P", "P", "P", "P", "Ga", "Ga", "Ga", "Ga", "P", "P", "P", "P", "In", "In", "In", "In", "P", "P", "P", "P", "Ga", "Ga", "Ga", "Ga", "P", "P", "P", "P", "In", "In", "In", "In", "P", "P", "P", "P", "Ga", "Ga", "Ga", "Ga", "P", "P", "P", "P", "In", "In", "In", "In", "Rh", "P", "P", "P", "Rh", "Ga", "Rh", "Rh", "Rh", "Ga", "P", "Rh", "Rh", "Rh", "Rh", "Rh", "Ga", "P", "P", "P", "P", "Rh", "Rh", "Rh", "Rh", "Rh", "Rh", "Rh", "Rh", "Rh", "Rh", "Rh", "Rh", "Rh", "Rh", "Rh", "Rh", "Rh", "Rh", "Rh", "Rh", "Rh", "Rh", "Rh", "Rh", "Rh", "Rh", "Rh", "Rh", "Rh", "Rh", "Rh", "Rh", "Rh", "Rh", "Rh", "Rh"], "cartesian_positions_angstrom": [[1.46, 6.91, -14.599], [4.131, 1.61, -14.487], [1.482, 1.558, -14.628], [4.148, 4.291, -14.464], [6.833, 4.218, -14.489], [6.814, 1.557, -14.498], [6.801, 6.894, -14.475], [1.463, 4.262, -14.478], [4.147, 6.974, -14.309], [0.256, 0.253, -13.147], [2.747, 2.899, -13.17], [2.729, 5.708, -12.998], [4.48, 0.457, -12.522], [5.516, 5.474, -12.408], [5.427, 2.691, -12.385], [0.451, 5.817, -12.331], [0.681, 2.411, -12.241], [2.33, 7.917, -12.044], [6.491, 8.004, -11.803], [7.131, 4.05, -11.857], [3.222, 4.19, -11.434], [2.076, 1.74, -10.027], [0.309, 4.044, -9.98], [1.932, 6.325, -9.95], [6.069, 1.818, -9.899], [5.982, 6.238, -9.883], [0.074, 2.054, -8.335], [7.968, 5.972, -8.292], [4.019, 2.004, -8.384], [3.949, 5.995, -8.373], [0.018, 0.02, -7.017], [0.005, 3.996, -6.955], [4.004, 8.007, -7.056], [3.993, 3.998, -7.073], [6.001, 0.002, -5.725], [5.973, 4.0, -5.714], [2.016, 8.006, -5.716], [2.027, 4.002, -5.702], [6.003, 6.003, -4.164], [6.003, 2.001, -4.164], [2.001, 6.003, -4.164], [2.001, 2.001, -4.164], [8.004, 6.003, -2.616], [0.0, 2.001, -2.616], [4.002, 6.003, -2.616], [4.002, 2.001, -2.616], [0.0, 0.0, -1.308], [0.0, 4.002, -1.308], [4.002, 8.004, -1.308], [4.002, 4.002, -1.308], [6.003, 0.0, 0.0], [6.003, 4.002, 0.0], [2.001, 8.004, 0.0], [2.001, 4.002, 0.0], [6.003, 6.003, 1.549], [6.003, 2.001, 1.549], [2.001, 6.003, 1.549], [2.001, 2.001, 1.549], [8.004, 6.003, 3.098], [0.0, 2.001, 3.098], [4.002, 6.003, 3.098], [4.002, 2.001, 3.098], [0.0, 0.0, 4.406], [0.0, 4.002, 4.406], [4.002, 8.004, 4.406], [4.002, 4.002, 4.406], [6.009, -0.1, 5.69], [5.963, 4.013, 5.765], [2.046, 7.904, 5.727], [1.982, 4.233, 5.744], [2.307, 2.056, 6.917], [6.028, 1.906, 7.179], [5.75, 5.991, 7.39], [2.697, 6.22, 7.559], [1.024, 4.277, 8.309], [0.106, 2.121, 8.623], [7.864, 6.168, 8.904], [4.425, 0.989, 9.25], [0.447, 8.197, 9.745], [3.375, 4.216, 9.725], [4.431, 6.626, 9.757], [2.378, 2.047, 9.52], [6.292, 1.718, 10.201], [7.456, 3.921, 10.245], [2.641, 7.969, 10.527], [1.734, 5.954, 10.423], [7.138, 6.225, 11.125], [5.212, 4.166, 11.317], [3.945, 1.478, 11.669], [1.286, 3.72, 11.896], [0.972, 1.258, 12.082], [5.098, 6.342, 11.994], [3.46, 3.619, 12.619], [6.186, 1.27, 12.478], [0.997, 6.224, 12.567], [7.521, 7.744, 13.567], [4.923, 2.435, 14.021], [7.522, 5.036, 13.858], [4.845, 7.761, 13.728], [2.197, 7.704, 13.88], [7.582, 2.417, 13.897], [4.856, 5.096, 13.91], [2.236, 5.03, 14.052], [2.254, 2.321, 14.038], [3.568, 6.393, 15.867], [3.563, 3.718, 15.972], [3.57, 1.018, 15.887], [0.858, 6.405, 15.839], [0.87, 3.705, 15.894], [0.87, 1.025, 15.867], [6.229, 6.393, 15.805], [6.237, 3.727, 15.881], [6.254, 1.012, 15.847], [2.211, 5.066, 17.808], [2.208, 2.374, 17.795], [2.213, 7.714, 17.753], [7.568, 5.067, 17.762], [7.572, 2.382, 17.788], [7.562, 7.706, 17.803], [4.892, 5.052, 17.793], [4.908, 2.361, 17.802], [4.912, 7.705, 17.776], [0.898, 3.741, 19.719], [0.891, 1.038, 19.745], [0.901, 6.396, 19.736], [6.242, 3.728, 19.681], [6.251, 1.03, 19.698], [6.263, 6.375, 19.699], [3.538, 3.722, 19.686], [3.528, 1.032, 19.666], [3.545, 6.38, 19.697]]}}, {"contact_face": "(110)", "contact_strains_percent": [5.3, -0.7], "area_angstrom2": 64.1, "formula": "Ga17In16P38Rh60", "electron_barrier_eV": 0.92, "hole_barrier_eV": 0.82, "interface_energy_J_per_m2": -1.21, "rough_electron_barriers_at_the_semiconductors_upper_and_lower_faces_from_the_field_in_its_middle_eV": [0.76, 1.07], "depth_of_the_deepest_atom_whose_bonding_differs_from_the_bulks_angstrom": 4.2, "k_mesh": [6, 2, 1], "largest_force_eV_per_angstrom": 0.068, "relaxation_settled": true, "thickest_mixed_layer_angstrom": 4.4, "contact_atoms": 60, "contact_atoms_over_3.6_angstrom_from_the_semiconductors": 22, "structure_from_the_learned_potential": {"lattice_angstrom": [[4.002, 4.002, 0.0], [-8.004, 8.004, 0.0], [0.291, -0.739, 37.448]], "species": ["Rh", "Rh", "Rh", "Rh", "Rh", "Rh", "Rh", "Rh", "Rh", "Rh", "Rh", "Rh", "P", "P", "P", "P", "P", "P", "Rh", "Rh", "Rh", "Rh", "Rh", "Rh", "In", "In", "In", "In", "P", "P", "P", "P", "Ga", "Ga", "Ga", "Ga", "P", "P", "P", "P", "In", "In", "In", "In", "P", "P", "P", "P", "Ga", "Ga", "Ga", "Ga", "P", "P", "P", "P", "In", "In", "In", "In", "P", "P", "P", "P", "Ga", "Ga", "Ga", "Ga", "P", "P", "P", "P", "In", "In", "In", "In", "P", "P", "P", "P", "Ga", "Rh", "Ga", "Rh", "Ga", "Rh", "Rh", "Rh", "Ga", "Ga", "Rh", "Rh", "P", "Rh", "P", "P", "Rh", "Rh", "Rh", "Rh", "P", "Rh", "Rh", "Rh", "Rh", "Rh", "Rh", "Rh", "Rh", "Rh", "Rh", "Rh", "Rh", "Rh", "Rh", "Rh", "Rh", "Rh", "Rh", "Rh", "Rh", "Rh", "Rh", "Rh", "Rh", "Rh", "Rh", "Rh", "Rh", "Rh", "Rh"], "cartesian_positions_angstrom": [[-6.686, 6.675, -15.906], [-1.349, 1.342, -15.906], [-4.026, 4.01, -15.878], [-4.683, 8.675, -15.958], [0.652, 3.343, -15.948], [-2.012, 6.021, -15.952], [2.961, 2.992, -14.328], [1.007, 1.014, -14.332], [-2.374, 8.356, -14.259], [-1.668, 3.665, -14.274], [-4.372, 6.378, -14.233], [0.331, 5.642, -14.235], [-2.025, 6.011, -13.768], [-4.668, 8.688, -13.748], [0.628, 3.337, -13.742], [3.985, 4.007, -12.546], [-5.357, 5.358, -12.417], [1.318, 6.661, -12.426], [-0.979, 7.073, -12.127], [-3.056, 4.942, -12.12], [-0.372, 2.244, -12.068], [-3.673, 9.769, -12.063], [-5.81, 7.732, -12.044], [1.775, 4.28, -12.041], [1.99, 2.002, -10.329], [-2.0, 6.004, -9.916], [2.015, 5.56, -9.733], [-6.02, 6.472, -9.728], [-4.118, 10.027, -8.398], [0.113, 1.985, -8.394], [-0.021, 5.991, -8.298], [-3.982, 6.024, -8.297], [0.002, 8.009, -7.003], [-3.997, 8.054, -7.026], [0.002, 0.002, -7.037], [0.002, 3.962, -7.025], [-2.003, 8.013, -5.714], [-6.002, 8.001, -5.714], [2.007, 4.004, -5.714], [-1.993, 3.993, -5.715], [-2.001, 6.003, -4.164], [-6.003, 6.003, -4.164], [2.001, 2.001, -4.164], [2.001, 6.003, -4.164], [0.0, 6.003, -2.616], [-4.002, 6.003, -2.616], [-4.002, 10.005, -2.616], [0.0, 2.001, -2.616], [0.0, 8.004, -1.308], [-4.002, 8.004, -1.308], [0.0, 0.0, -1.308], [0.0, 4.002, -1.308], [-2.001, 8.004, 0.0], [-6.003, 8.004, 0.0], [2.001, 4.002, 0.0], [-2.001, 4.002, 0.0], [-2.001, 6.003, 1.549], [-6.003, 6.003, 1.549], [2.001, 2.001, 1.549], [2.001, 6.003, 1.549], [0.0, 6.003, 3.098], [-4.002, 6.003, 3.098], [-4.002, 10.005, 3.098], [0.0, 2.001, 3.098], [0.0, 8.004, 4.406], [-4.002, 8.004, 4.406], [0.0, 0.0, 4.406], [0.0, 4.002, 4.406], [-1.992, 8.003, 5.783], [-5.992, 8.059, 5.726], [2.003, 3.98, 5.682], [-2.021, 4.034, 5.684], [-1.925, 2.007, 7.173], [-5.981, 6.071, 7.279], [1.878, 2.048, 7.345], [-1.97, 5.995, 7.364], [-0.117, 4.748, 8.605], [-3.992, 10.353, 8.768], [-4.042, 5.905, 9.022], [-0.011, 1.77, 9.299], [-2.929, 3.936, 9.757], [1.671, 5.578, 9.741], [1.74, 3.069, 10.498], [-3.926, 11.904, 10.555], [-3.411, 9.112, 10.664], [-0.645, 3.705, 10.712], [-0.973, 8.692, 10.949], [-3.092, 6.715, 10.975], [-0.563, 6.204, 11.148], [-5.592, 7.488, 11.307], [-5.124, 9.923, 12.283], [1.512, 4.713, 12.431], [-1.794, 2.91, 12.598], [0.161, 1.761, 12.708], [-3.981, 5.589, 12.767], [-3.78, 11.532, 13.123], [-1.75, 5.203, 13.165], [-2.366, 9.756, 13.247], [0.122, 7.27, 13.359], [-4.265, 7.739, 13.512], [1.342, 3.101, 14.103], [-1.399, 2.934, 14.862], [-6.642, 8.352, 14.868], [-4.7, 10.322, 14.923], [0.533, 5.019, 14.969], [-4.12, 5.516, 15.018], [-2.068, 7.539, 14.981], [2.932, 4.656, 16.295], [-2.371, 9.914, 16.281], [0.28, 7.288, 16.312], [0.868, 2.573, 16.278], [-4.384, 7.908, 16.229], [-1.747, 5.243, 16.232], [-4.718, 10.279, 17.58], [-2.057, 7.594, 17.583], [0.599, 4.936, 17.614], [-6.739, 8.259, 17.559], [-4.046, 5.62, 17.663], [-1.391, 2.936, 17.622], [-4.404, 7.951, 18.859], [-1.728, 5.271, 18.869], [0.948, 2.601, 18.906], [-2.403, 9.942, 18.92], [0.276, 7.276, 18.944], [2.939, 4.599, 18.933], [-4.087, 5.582, 20.298], [-1.418, 2.918, 20.29], [-6.744, 8.254, 20.253], [-2.046, 7.626, 20.266], [0.625, 4.959, 20.279], [-4.71, 10.287, 20.268]]}, "structure_relaxed_in_r2scan": {"lattice_angstrom": [[4.002, 4.002, 0.0], [-8.004, 8.004, 0.0], [0.285, -0.74, 37.396]], "species": ["Rh", "Rh", "Rh", "Rh", "Rh", "Rh", "Rh", "Rh", "Rh", "Rh", "Rh", "Rh", "P", "P", "P", "P", "P", "P", "Rh", "Rh", "Rh", "Rh", "Rh", "Rh", "In", "In", "In", "In", "P", "P", "P", "P", "Ga", "Ga", "Ga", "Ga", "P", "P", "P", "P", "In", "In", "In", "In", "P", "P", "P", "P", "Ga", "Ga", "Ga", "Ga", "P", "P", "P", "P", "In", "In", "In", "In", "P", "P", "P", "P", "Ga", "Ga", "Ga", "Ga", "P", "P", "P", "P", "In", "In", "In", "In", "P", "P", "P", "P", "Ga", "Rh", "Ga", "Rh", "Ga", "Rh", "Rh", "Rh", "Ga", "Ga", "Rh", "Rh", "P", "Rh", "P", "P", "Rh", "Rh", "Rh", "Rh", "P", "Rh", "Rh", "Rh", "Rh", "Rh", "Rh", "Rh", "Rh", "Rh", "Rh", "Rh", "Rh", "Rh", "Rh", "Rh", "Rh", "Rh", "Rh", "Rh", "Rh", "Rh", "Rh", "Rh", "Rh", "Rh", "Rh", "Rh", "Rh", "Rh", "Rh"], "cartesian_positions_angstrom": [[-6.688, 6.666, -15.892], [-1.357, 1.333, -15.886], [-4.028, 4.011, -15.861], [-4.667, 8.688, -15.95], [0.632, 3.316, -15.92], [-2.004, 6.023, -15.938], [2.963, 2.985, -14.352], [1.018, 1.003, -14.364], [-2.392, 8.355, -14.283], [-1.65, 3.662, -14.319], [-4.387, 6.391, -14.239], [0.344, 5.626, -14.225], [-2.022, 6.015, -13.764], [-4.682, 8.681, -13.741], [0.654, 3.335, -13.722], [3.99, 4.01, -12.56], [-5.365, 5.355, -12.43], [1.334, 6.662, -12.435], [-0.969, 7.097, -12.153], [-3.064, 4.915, -12.163], [-0.384, 2.24, -12.085], [-3.659, 9.779, -12.083], [-5.83, 7.755, -12.018], [1.804, 4.259, -12.011], [1.986, 2.004, -10.305], [-2.013, 5.99, -9.972], [2.033, 5.594, -9.721], [-6.04, 6.437, -9.72], [-4.133, 10.011, -8.378], [0.122, 1.996, -8.368], [-0.034, 5.978, -8.316], [-3.98, 6.029, -8.31], [-0.005, 8.003, -7.025], [-4.001, 8.037, -7.018], [-0.003, -0.001, -7.034], [-0.005, 3.973, -7.016], [-2.001, 8.012, -5.714], [-6.009, 7.999, -5.71], [2.003, 4.007, -5.71], [-2.007, 3.994, -5.715], [-2.001, 6.003, -4.164], [-6.003, 6.003, -4.164], [2.001, 2.001, -4.164], [2.001, 6.003, -4.164], [0.0, 6.003, -2.616], [-4.002, 6.003, -2.616], [-4.002, 10.005, -2.616], [0.0, 2.001, -2.616], [0.0, 8.004, -1.308], [-4.002, 8.004, -1.308], [0.0, 0.0, -1.308], [0.0, 4.002, -1.308], [-2.001, 8.004, 0.0], [-6.003, 8.004, 0.0], [2.001, 4.002, 0.0], [-2.001, 4.002, 0.0], [-2.001, 6.003, 1.549], [-6.003, 6.003, 1.549], [2.001, 2.001, 1.549], [2.001, 6.003, 1.549], [0.0, 6.003, 3.098], [-4.002, 6.003, 3.098], [-4.002, 10.005, 3.098], [0.0, 2.001, 3.098], [0.0, 8.004, 4.406], [-4.002, 8.004, 4.406], [0.0, 0.0, 4.406], [0.0, 4.002, 4.406], [-1.999, 8.012, 5.787], [-5.993, 8.068, 5.716], [2.002, 3.984, 5.693], [-2.022, 4.016, 5.708], [-1.905, 1.985, 7.22], [-5.973, 6.09, 7.266], [1.879, 2.042, 7.339], [-2.015, 5.996, 7.357], [-0.12, 4.866, 8.63], [-3.993, 10.362, 8.739], [-4.081, 5.929, 9.05], [-0.014, 1.732, 9.242], [-2.903, 4.01, 9.756], [1.648, 5.655, 9.817], [1.706, 2.971, 10.489], [-3.966, 11.89, 10.545], [-3.367, 9.109, 10.595], [-0.614, 3.8, 10.706], [-0.954, 8.726, 10.976], [-3.095, 6.736, 10.976], [-0.59, 6.259, 11.172], [-5.607, 7.476, 11.319], [-5.057, 9.84, 12.246], [1.855, 4.534, 12.481], [-1.795, 2.891, 12.535], [0.255, 1.864, 12.639], [-3.925, 5.614, 12.775], [-3.931, 11.625, 13.101], [-1.702, 5.178, 13.177], [-2.428, 9.859, 13.203], [0.166, 7.296, 13.373], [-4.262, 7.75, 13.55], [1.307, 3.082, 14.18], [-1.368, 2.908, 14.807], [-6.679, 8.326, 14.832], [-4.71, 10.293, 14.915], [0.542, 5.026, 14.952], [-4.165, 5.507, 15.0], [-2.042, 7.563, 14.93], [2.934, 4.633, 16.262], [-2.389, 9.924, 16.256], [0.295, 7.302, 16.273], [0.857, 2.55, 16.287], [-4.37, 7.88, 16.188], [-1.75, 5.223, 16.195], [-4.72, 10.282, 17.571], [-2.048, 7.589, 17.532], [0.605, 4.942, 17.588], [-6.756, 8.244, 17.558], [-4.054, 5.616, 17.638], [-1.403, 2.916, 17.593], [-4.391, 7.947, 18.798], [-1.733, 5.257, 18.81], [0.944, 2.604, 18.873], [-2.412, 9.934, 18.91], [0.274, 7.27, 18.935], [2.934, 4.6, 18.914], [-4.081, 5.594, 20.252], [-1.411, 2.93, 20.244], [-6.735, 8.245, 20.213], [-2.049, 7.606, 20.212], [0.608, 4.937, 20.23], [-4.736, 10.275, 20.22]]}}, {"contact_face": "(110)", "contact_strains_percent": [5.3, -0.7], "area_angstrom2": 64.1, "formula": "Ga17In16P37Rh59", "electron_barrier_eV": 0.92, "hole_barrier_eV": 0.81, "interface_energy_J_per_m2": -1.13, "rough_electron_barriers_at_the_semiconductors_upper_and_lower_faces_from_the_field_in_its_middle_eV": [0.98, 0.86], "k_mesh": [4, 4, 1], "largest_force_eV_per_angstrom": 0.042, "relaxation_settled": true, "thickest_mixed_layer_angstrom": 3.6, "contact_atoms": 59, "contact_atoms_over_3.6_angstrom_from_the_semiconductors": 18, "structure_from_the_learned_potential": {"lattice_angstrom": [[8.004, 0.0, 0.0], [0.0, 8.004, 0.0], [0.326, 1.428, 36.256]], "species": ["Rh", "Rh", "Rh", "Rh", "Rh", "Rh", "P", "P", "P", "Rh", "Rh", "Rh", "Rh", "P", "Rh", "Rh", "Rh", "Rh", "P", "Rh", "Rh", "Ga", "In", "In", "In", "In", "P", "P", "P", "P", "Ga", "Ga", "Ga", "Ga", "P", "P", "P", "P", "In", "In", "In", "In", "P", "P", "P", "P", "Ga", "Ga", "Ga", "Ga", "P", "P", "P", "P", "In", "In", "In", "In", "P", "P", "P", "P", "Ga", "Ga", "Ga", "Ga", "P", "P", "P", "P", "In", "In", "In", "In", "P", "P", "P", "P", "Rh", "Ga", "Ga", "Rh", "Rh", "Rh", "Ga", "P", "Rh", "Rh", "Rh", "Rh", "P", "P", "Ga", "P", "Rh", "Rh", "Rh", "Rh", "Rh", "Rh", "Rh", "Rh", "Rh", "Rh", "Rh", "Rh", "Rh", "Rh", "Rh", "Rh", "Rh", "Rh", "Rh", "Rh", "Rh", "Rh", "Rh", "Rh", "Rh", "Rh", "Rh", "Rh", "Rh", "Rh", "Rh", "Rh", "Rh", "Rh", "Rh"], "cartesian_positions_angstrom": [[6.333, 2.462, -14.723], [2.368, 7.843, -14.686], [2.376, 5.22, -14.711], [6.33, 7.842, -14.609], [6.454, 5.141, -14.537], [2.007, 2.503, -14.467], [0.45, 4.218, -13.759], [3.813, 3.704, -13.683], [0.332, 0.667, -13.715], [4.266, 1.437, -13.466], [0.485, 6.44, -12.998], [4.292, 6.297, -13.04], [7.906, 2.488, -12.428], [6.458, 5.889, -12.26], [5.559, 3.812, -12.294], [2.211, 4.248, -12.069], [1.839, 0.564, -11.899], [6.209, 0.112, -11.822], [3.974, 0.078, -11.706], [3.89, 2.189, -10.803], [7.586, 4.817, -10.578], [4.094, 4.7, -10.532], [1.751, 6.44, -10.381], [1.448, 2.557, -10.079], [6.397, 2.256, -10.022], [6.065, 6.879, -9.5], [3.836, 6.005, -8.502], [0.102, 5.881, -8.361], [4.03, 2.072, -8.493], [0.017, 2.005, -8.118], [0.042, -0.078, -7.007], [-0.021, 4.004, -6.898], [3.99, 8.135, -7.126], [3.981, 3.996, -7.105], [5.989, -0.016, -5.754], [5.942, 4.022, -5.706], [2.048, 7.985, -5.727], [2.03, 4.011, -5.696], [6.003, 6.003, -4.164], [6.003, 2.001, -4.164], [2.001, 6.003, -4.164], [2.001, 2.001, -4.164], [8.004, 6.003, -2.616], [0.0, 2.001, -2.616], [4.002, 6.003, -2.616], [4.002, 2.001, -2.616], [0.0, 0.0, -1.308], [0.0, 4.002, -1.308], [4.002, 8.004, -1.308], [4.002, 4.002, -1.308], [6.003, 0.0, 0.0], [6.003, 4.002, 0.0], [2.001, 8.004, 0.0], [2.001, 4.002, 0.0], [6.003, 6.003, 1.549], [6.003, 2.001, 1.549], [2.001, 6.003, 1.549], [2.001, 2.001, 1.549], [8.004, 6.003, 3.098], [0.0, 2.001, 3.098], [4.002, 6.003, 3.098], [4.002, 2.001, 3.098], [0.0, 0.0, 4.406], [0.0, 4.002, 4.406], [4.002, 8.004, 4.406], [4.002, 4.002, 4.406], [5.984, -0.008, 5.746], [5.983, 3.999, 5.702], [2.014, 7.997, 5.684], [2.025, 3.992, 5.71], [2.075, 6.022, 7.255], [2.076, 1.964, 7.261], [5.914, 2.02, 7.305], [5.922, 5.974, 7.311], [0.006, 2.114, 8.75], [0.016, 5.873, 8.76], [3.964, 5.882, 9.001], [3.966, 2.091, 9.006], [0.403, -0.006, 9.425], [1.247, 3.991, 9.945], [2.885, 7.983, 10.103], [3.716, 3.984, 10.274], [7.455, 2.394, 11.004], [7.498, 5.616, 11.025], [6.622, -0.009, 11.106], [5.826, 4.037, 11.181], [4.686, 6.448, 11.196], [4.658, 1.509, 11.204], [1.13, 7.991, 11.946], [1.459, 3.999, 12.431], [4.307, 7.981, 12.82], [0.61, 1.92, 12.949], [3.862, 3.945, 12.937], [0.614, 6.105, 13.03], [6.469, 3.93, 13.334], [6.412, 6.587, 13.459], [6.458, 1.269, 13.46], [2.831, 1.597, 13.484], [2.862, 6.33, 13.475], [0.624, 7.904, 14.827], [4.652, 7.927, 15.031], [0.647, 5.167, 15.025], [0.635, 2.614, 15.04], [4.728, 2.616, 15.006], [4.712, 5.225, 15.03], [2.657, 6.567, 16.256], [6.651, 6.586, 16.277], [2.648, 1.256, 16.265], [6.662, 1.24, 16.276], [2.672, 3.909, 16.287], [6.681, 3.916, 16.307], [0.632, 7.918, 17.528], [4.637, 7.914, 17.65], [0.683, 2.567, 17.642], [4.659, 2.589, 17.59], [0.673, 5.278, 17.613], [4.649, 5.244, 17.619], [6.643, 1.231, 18.926], [2.666, 1.248, 18.93], [6.649, 3.924, 18.922], [2.642, 3.91, 18.998], [6.656, 6.595, 18.931], [2.671, 6.588, 18.902], [4.691, 2.53, 20.215], [0.596, 2.554, 20.252], [4.725, 5.283, 20.336], [0.613, 5.248, 20.216], [4.693, 7.936, 20.258], [0.658, 7.928, 20.174]]}, "structure_relaxed_in_r2scan": {"lattice_angstrom": [[8.004, 0.0, 0.0], [0.0, 8.004, 0.0], [0.286, 1.477, 36.291]], "species": ["Rh", "Rh", "Rh", "Rh", "Rh", "Rh", "P", "P", "P", "Rh", "Rh", "Rh", "Rh", "P", "Rh", "Rh", "Rh", "Rh", "P", "Rh", "Rh", "Ga", "In", "In", "In", "In", "P", "P", "P", "P", "Ga", "Ga", "Ga", "Ga", "P", "P", "P", "P", "In", "In", "In", "In", "P", "P", "P", "P", "Ga", "Ga", "Ga", "Ga", "P", "P", "P", "P", "In", "In", "In", "In", "P", "P", "P", "P", "Ga", "Ga", "Ga", "Ga", "P", "P", "P", "P", "In", "In", "In", "In", "P", "P", "P", "P", "Rh", "Ga", "Ga", "Rh", "Rh", "Rh", "Ga", "P", "Rh", "Rh", "Rh", "Rh", "P", "P", "Ga", "P", "Rh", "Rh", "Rh", "Rh", "Rh", "Rh", "Rh", "Rh", "Rh", "Rh", "Rh", "Rh", "Rh", "Rh", "Rh", "Rh", "Rh", "Rh", "Rh", "Rh", "Rh", "Rh", "Rh", "Rh", "Rh", "Rh", "Rh", "Rh", "Rh", "Rh", "Rh", "Rh", "Rh", "Rh", "Rh"], "cartesian_positions_angstrom": [[6.41, 2.422, -14.722], [2.416, 7.819, -14.694], [2.391, 5.177, -14.744], [6.371, 7.787, -14.649], [6.454, 5.079, -14.6], [2.067, 2.476, -14.482], [0.454, 4.138, -13.814], [3.852, 3.71, -13.7], [0.375, 0.656, -13.727], [4.33, 1.445, -13.488], [0.486, 6.407, -13.112], [4.332, 6.268, -13.067], [7.934, 2.446, -12.422], [6.504, 5.824, -12.302], [5.571, 3.782, -12.278], [2.226, 4.258, -12.109], [1.874, 0.506, -11.909], [6.261, 0.043, -11.872], [4.015, 0.078, -11.768], [3.843, 2.156, -10.82], [7.543, 4.803, -10.561], [4.086, 4.67, -10.542], [1.707, 6.386, -10.422], [1.428, 2.529, -10.117], [6.364, 2.183, -10.031], [6.062, 6.886, -9.502], [3.808, 6.021, -8.514], [0.09, 5.911, -8.345], [4.071, 2.079, -8.507], [0.014, 2.028, -8.132], [0.031, -0.061, -7.008], [-0.031, 4.021, -6.896], [3.958, 8.137, -7.132], [3.971, 4.007, -7.119], [5.971, -0.007, -5.76], [5.929, 4.023, -5.707], [2.028, 7.994, -5.72], [2.024, 4.011, -5.698], [6.003, 6.003, -4.164], [6.003, 2.001, -4.164], [2.001, 6.003, -4.164], [2.001, 2.001, -4.164], [8.004, 6.003, -2.616], [0.0, 2.001, -2.616], [4.002, 6.003, -2.616], [4.002, 2.001, -2.616], [0.0, 0.0, -1.308], [0.0, 4.002, -1.308], [4.002, 8.004, -1.308], [4.002, 4.002, -1.308], [6.003, 0.0, 0.0], [6.003, 4.002, 0.0], [2.001, 8.004, 0.0], [2.001, 4.002, 0.0], [6.003, 6.003, 1.549], [6.003, 2.001, 1.549], [2.001, 6.003, 1.549], [2.001, 2.001, 1.549], [8.004, 6.003, 3.098], [0.0, 2.001, 3.098], [4.002, 6.003, 3.098], [4.002, 2.001, 3.098], [0.0, 0.0, 4.406], [0.0, 4.002, 4.406], [4.002, 8.004, 4.406], [4.002, 4.002, 4.406], [5.982, -0.0, 5.754], [5.991, 4.008, 5.714], [2.012, 7.991, 5.689], [2.029, 3.976, 5.71], [2.079, 5.999, 7.243], [2.079, 1.953, 7.27], [5.92, 2.023, 7.308], [5.92, 5.986, 7.32], [0.018, 2.152, 8.756], [0.033, 5.931, 8.749], [3.953, 5.854, 8.974], [3.968, 2.135, 8.977], [0.356, 0.04, 9.465], [1.261, 4.015, 9.969], [2.779, 7.966, 10.246], [3.737, 3.988, 10.285], [7.431, 2.465, 11.023], [7.497, 5.599, 11.024], [6.586, 0.012, 11.125], [5.784, 4.088, 11.264], [4.656, 6.467, 11.176], [4.602, 1.481, 11.17], [1.012, 7.998, 12.016], [1.497, 4.008, 12.443], [4.306, 7.987, 12.833], [0.583, 1.983, 12.951], [3.857, 3.93, 13.009], [0.599, 6.052, 13.021], [6.528, 3.925, 13.372], [6.392, 6.584, 13.448], [6.429, 1.274, 13.47], [2.801, 1.573, 13.512], [2.839, 6.357, 13.503], [0.639, 7.908, 14.896], [4.656, 7.923, 15.039], [0.645, 5.174, 15.037], [0.632, 2.614, 15.05], [4.7, 2.607, 15.027], [4.689, 5.238, 15.032], [2.653, 6.572, 16.276], [6.665, 6.59, 16.275], [2.65, 1.254, 16.292], [6.676, 1.238, 16.289], [2.662, 3.913, 16.306], [6.66, 3.915, 16.308], [0.627, 7.923, 17.581], [4.666, 7.921, 17.653], [0.664, 2.565, 17.659], [4.662, 2.605, 17.611], [0.642, 5.283, 17.621], [4.648, 5.255, 17.633], [6.644, 1.24, 18.943], [2.674, 1.245, 18.952], [6.659, 3.925, 18.92], [2.646, 3.909, 18.994], [6.654, 6.59, 18.942], [2.666, 6.585, 18.911], [4.693, 2.524, 20.242], [0.618, 2.554, 20.287], [4.705, 5.262, 20.362], [0.633, 5.255, 20.226], [4.695, 7.921, 20.279], [0.66, 7.936, 20.234]]}}, {"contact_face": "(111)", "contact_strains_percent": [3.2, -0.7], "area_angstrom2": 96.1, "formula": "Ga24In24P58Rh98", "electron_barrier_eV": 1.07, "hole_barrier_eV": 0.67, "interface_energy_J_per_m2": -0.95, "rough_electron_barriers_at_the_semiconductors_upper_and_lower_faces_from_the_field_in_its_middle_eV": [0.92, 1.21], "k_mesh": [4, 2, 1], "largest_force_eV_per_angstrom": 0.084, "relaxation_settled": true, "thickest_mixed_layer_angstrom": 2.5, "contact_atoms": 98, "contact_atoms_over_3.6_angstrom_from_the_semiconductors": 45, "structure_from_the_learned_potential": {"lattice_angstrom": [[-8.004, 0.0, 0.0], [-4.002, -12.006, 0.0], [0.496, -3.476, 38.464]], "species": ["Rh", "Rh", "Rh", "Rh", "Rh", "Rh", "Rh", "Rh", "Rh", "Rh", "Rh", "Rh", "Rh", "Rh", "Rh", "P", "P", "P", "P", "P", "P", "P", "Rh", "Rh", "Rh", "Rh", "Rh", "Rh", "Rh", "Rh", "Rh", "Rh", "P", "In", "In", "In", "In", "In", "In", "P", "P", "P", "P", "P", "P", "Ga", "Ga", "Ga", "Ga", "Ga", "Ga", "P", "P", "P", "P", "P", "P", "In", "In", "In", "In", "In", "In", "P", "P", "P", "P", "P", "P", "Ga", "Ga", "Ga", "Ga", "Ga", "Ga", "P", "P", "P", "P", "P", "P", "In", "In", "In", "In", "In", "In", "P", "P", "P", "P", "P", "P", "Ga", "Ga", "Ga", "Ga", "Ga", "Ga", "P", "P", "P", "P", "P", "P", "In", "In", "In", "In", "In", "In", "P", "P", "P", "P", "P", "P", "Ga", "Ga", "Ga", "Ga", "Ga", "Ga", "Rh", "Rh", "P", "Rh", "Rh", "P", "Rh", "Rh", "Rh", "Rh", "Rh", "Rh", "Rh", "Rh", "Rh", "P", "P", "P", "P", "P", "P", "Rh", "Rh", "Rh", "Rh", "Rh", "Rh", "Rh", "Rh", "Rh", "Rh", "Rh", "Rh", "Rh", "Rh", "Rh", "Rh", "Rh", "Rh", "Rh", "Rh", "Rh", "Rh", "Rh", "Rh", "Rh", "Rh", "Rh", "Rh", "Rh", "Rh", "Rh", "Rh", "Rh", "Rh", "Rh", "Rh", "Rh", "Rh", "Rh", "Rh", "Rh", "Rh", "Rh", "Rh", "Rh", "Rh", "Rh", "Rh", "Rh", "Rh", "Rh", "Rh", "Rh", "Rh", "Rh", "Rh", "Rh", "Rh", "Rh", "Rh"], "cartesian_positions_angstrom": [[-2.222, -0.89, -14.79], [-4.883, -10.476, -14.777], [-8.945, -3.28, -14.815], [-2.198, -5.646, -14.732], [-10.289, -10.491, -14.7], [-7.512, -5.631, -14.792], [-6.215, -8.052, -14.722], [-3.529, -8.024, -14.718], [-4.895, -0.882, -14.65], [-8.88, -7.979, -14.713], [-3.561, -3.211, -14.68], [-6.232, -3.213, -14.661], [-4.888, -5.58, -14.647], [-7.543, -10.423, -14.563], [-7.569, -0.859, -14.547], [-9.047, -9.569, -13.062], [-7.902, -2.579, -12.962], [-3.35, -0.074, -12.932], [-8.745, -5.7, -12.906], [-4.885, -8.061, -12.861], [-3.81, -11.336, -12.795], [-4.23, -4.212, -12.742], [-6.445, -6.451, -12.405], [-3.456, -6.314, -12.351], [-5.882, -10.141, -12.296], [-9.609, -11.643, -12.11], [-1.799, -3.875, -12.132], [-1.291, -0.914, -12.147], [-3.135, -9.279, -12.054], [-4.061, -2.024, -12.04], [-6.316, -3.796, -11.927], [-8.924, -7.664, -11.84], [-6.88, -8.293, -11.161], [-5.967, -1.783, -10.112], [-2.076, -5.807, -10.016], [-2.097, -2.25, -9.936], [-9.877, -10.196, -9.855], [-6.06, -5.566, -9.873], [-5.894, -10.34, -9.705], [-7.988, -1.97, -8.448], [-4.042, -5.949, -8.367], [-8.086, -5.951, -8.375], [-4.058, -2.005, -8.321], [-3.881, -10.027, -8.266], [-7.949, -10.069, -8.242], [-7.997, -7.963, -7.056], [-8.016, -3.96, -7.061], [-4.002, -7.961, -7.045], [-4.026, -3.987, -7.005], [-7.985, -12.066, -6.966], [0.025, -0.051, -7.017], [-9.999, -7.997, -5.73], [-2.005, -3.988, -5.719], [-6.001, -7.994, -5.73], [-6.03, -4.002, -5.711], [-9.997, -12.024, -5.69], [-5.972, -12.017, -5.698], [-10.005, -10.005, -4.164], [-2.001, -6.003, -4.164], [-6.003, -10.005, -4.164], [-6.003, -6.003, -4.164], [-6.003, -2.001, -4.164], [-2.001, -2.001, -4.164], [-8.004, -10.005, -2.616], [-8.004, -6.003, -2.616], [-4.002, -10.005, -2.616], [-4.002, -6.003, -2.616], [-4.002, -2.001, -2.616], [-8.004, -2.001, -2.616], [-8.004, -8.004, -1.308], [-8.004, -4.002, -1.308], [-4.002, -8.004, -1.308], [-4.002, -4.002, -1.308], [-8.004, -12.006, -1.308], [0.0, 0.0, -1.308], [-10.005, -8.004, 0.0], [-2.001, -4.002, 0.0], [-6.003, -8.004, 0.0], [-6.003, -4.002, 0.0], [-10.005, -12.006, 0.0], [-6.003, -12.006, 0.0], [-10.005, -10.005, 1.549], [-2.001, -6.003, 1.549], [-6.003, -10.005, 1.549], [-6.003, -6.003, 1.549], [-6.003, -2.001, 1.549], [-2.001, -2.001, 1.549], [-8.004, -10.005, 3.098], [-8.004, -6.003, 3.098], [-4.002, -10.005, 3.098], [-4.002, -6.003, 3.098], [-4.002, -2.001, 3.098], [-8.004, -2.001, 3.098], [-8.004, -8.004, 4.406], [-8.004, -4.002, 4.406], [-4.002, -8.004, 4.406], [-4.002, -4.002, 4.406], [-8.004, -12.006, 4.406], [0.0, 0.0, 4.406], [-10.012, -7.998, 5.69], [-2.005, -3.963, 5.729], [-6.007, -7.991, 5.72], [-5.996, -4.077, 5.701], [-10.007, -12.06, 5.72], [-5.99, -11.967, 5.707], [-10.011, -10.015, 7.215], [-2.049, -5.996, 7.241], [-5.991, -2.103, 7.243], [-6.051, -9.975, 7.298], [-1.948, -1.923, 7.281], [-5.98, -6.033, 7.348], [-3.984, -9.836, 8.702], [-8.075, -10.162, 8.77], [-8.07, -6.001, 8.77], [-3.976, -2.066, 8.809], [-7.957, -2.223, 8.86], [-3.983, -5.84, 8.951], [-3.653, -7.942, 10.065], [-4.491, -0.228, 10.126], [-8.313, -4.169, 10.283], [-3.499, -3.81, 10.316], [-8.288, -7.662, 10.385], [-7.419, -0.67, 10.486], [-4.112, -10.266, 10.975], [-7.872, -9.997, 11.105], [-6.038, -11.439, 11.16], [-5.975, -8.076, 11.332], [-4.25, -6.013, 11.572], [-6.283, -4.733, 11.656], [-10.071, -8.225, 12.063], [-9.899, -11.627, 12.112], [-1.96, -4.32, 12.156], [-3.277, -0.828, 12.522], [-7.877, -6.172, 12.529], [-4.593, -3.446, 12.574], [-7.376, -3.008, 12.664], [-0.516, -0.451, 12.705], [-5.916, -10.114, 13.004], [-3.366, -9.936, 13.17], [-2.622, -6.368, 13.148], [-1.682, -2.376, 13.222], [-5.623, -1.552, 13.202], [-5.84, -6.928, 13.224], [-8.28, -9.734, 13.304], [-4.344, -5.784, 14.652], [-9.745, -10.688, 14.792], [-3.033, -8.24, 14.739], [-8.367, -8.164, 14.886], [-3.017, -3.416, 14.887], [-7.055, -1.06, 14.994], [-9.592, -5.761, 14.982], [-4.366, -1.026, 15.052], [-5.708, -8.268, 15.024], [-4.42, -10.681, 15.086], [-8.373, -3.436, 15.111], [-1.724, -1.012, 15.127], [-5.726, -3.451, 15.07], [-7.005, -5.787, 15.078], [-7.087, -10.672, 15.182], [-3.056, -1.886, 17.225], [-5.719, -1.849, 17.221], [-4.378, -4.277, 17.146], [-8.39, -1.844, 17.254], [-7.027, -4.253, 17.249], [-5.682, -6.644, 17.186], [-1.733, -4.24, 17.198], [-8.374, -6.649, 17.204], [-7.063, -9.028, 17.211], [-3.047, -6.639, 17.115], [-9.72, -9.061, 17.116], [-8.424, -11.483, 17.234], [-4.349, -9.039, 17.185], [-11.059, -11.473, 17.207], [-5.731, -11.448, 17.317], [-4.397, -2.686, 19.403], [-7.049, -2.669, 19.415], [-5.706, -5.076, 19.392], [-1.728, -2.68, 19.408], [-8.381, -5.053, 19.38], [-7.037, -7.464, 19.354], [-3.06, -5.072, 19.357], [-9.724, -7.476, 19.308], [-8.403, -9.874, 19.332], [-4.36, -7.455, 19.335], [-11.05, -9.866, 19.369], [-5.735, -0.288, 19.422], [-5.706, -9.832, 19.389], [-0.381, -0.272, 19.411], [-3.08, -0.289, 19.398], [-5.708, -3.533, 21.604], [-8.383, -3.503, 21.547], [-7.05, -5.895, 21.542], [-3.058, -3.498, 21.566], [-9.727, -5.907, 21.479], [-8.383, -8.307, 21.488], [-4.382, -5.894, 21.584], [-3.052, -8.266, 21.55], [-9.71, -10.661, 21.534], [-5.681, -8.257, 21.55], [-4.375, -10.669, 21.566], [-7.049, -1.067, 21.591], [-7.052, -10.682, 21.5], [-1.736, -1.063, 21.554], [-4.377, -1.105, 21.566]]}, "structure_relaxed_in_r2scan": {"lattice_angstrom": [[-8.004, 0.0, 0.0], [-4.002, -12.006, 0.0], [0.502, -3.513, 38.468]], "species": ["Rh", "Rh", "Rh", "Rh", "Rh", "Rh", "Rh", "Rh", "Rh", "Rh", "Rh", "Rh", "Rh", "Rh", "Rh", "P", "P", "P", "P", "P", "P", "P", "Rh", "Rh", "Rh", "Rh", "Rh", "Rh", "Rh", "Rh", "Rh", "Rh", "P", "In", "In", "In", "In", "In", "In", "P", "P", "P", "P", "P", "P", "Ga", "Ga", "Ga", "Ga", "Ga", "Ga", "P", "P", "P", "P", "P", "P", "In", "In", "In", "In", "In", "In", "P", "P", "P", "P", "P", "P", "Ga", "Ga", "Ga", "Ga", "Ga", "Ga", "P", "P", "P", "P", "P", "P", "In", "In", "In", "In", "In", "In", "P", "P", "P", "P", "P", "P", "Ga", "Ga", "Ga", "Ga", "Ga", "Ga", "P", "P", "P", "P", "P", "P", "In", "In", "In", "In", "In", "In", "P", "P", "P", "P", "P", "P", "Ga", "Ga", "Ga", "Ga", "Ga", "Ga", "Rh", "Rh", "P", "Rh", "Rh", "P", "Rh", "Rh", "Rh", "Rh", "Rh", "Rh", "Rh", "Rh", "Rh", "P", "P", "P", "P", "P", "P", "Rh", "Rh", "Rh", "Rh", "Rh", "Rh", "Rh", "Rh", "Rh", "Rh", "Rh", "Rh", "Rh", "Rh", "Rh", "Rh", "Rh", "Rh", "Rh", "Rh", "Rh", "Rh", "Rh", "Rh", "Rh", "Rh", "Rh", "Rh", "Rh", "Rh", "Rh", "Rh", "Rh", "Rh", "Rh", "Rh", "Rh", "Rh", "Rh", "Rh", "Rh", "Rh", "Rh", "Rh", "Rh", "Rh", "Rh", "Rh", "Rh", "Rh", "Rh", "Rh", "Rh", "Rh", "Rh", "Rh", "Rh", "Rh", "Rh", "Rh"], "cartesian_positions_angstrom": [[-2.255, -0.838, -14.742], [-4.868, -10.451, -14.753], [-8.924, -3.217, -14.807], [-2.198, -5.577, -14.763], [-10.28, -10.466, -14.725], [-7.516, -5.573, -14.792], [-6.2, -8.002, -14.745], [-3.527, -8.0, -14.741], [-4.906, -0.86, -14.68], [-8.857, -7.926, -14.706], [-3.555, -3.171, -14.713], [-6.229, -3.171, -14.653], [-4.878, -5.557, -14.666], [-7.538, -10.406, -14.541], [-7.568, -0.833, -14.551], [-9.057, -9.487, -13.092], [-7.886, -2.592, -12.951], [-3.247, -0.004, -12.836], [-8.768, -5.737, -12.928], [-4.873, -8.075, -12.89], [-3.793, -11.35, -12.781], [-4.243, -4.215, -12.779], [-6.442, -6.49, -12.429], [-3.398, -6.332, -12.413], [-5.826, -10.124, -12.249], [-9.582, -11.593, -12.168], [-1.831, -3.895, -12.17], [-1.25, -0.936, -12.079], [-3.088, -9.256, -12.082], [-4.142, -1.976, -12.195], [-6.334, -3.842, -11.929], [-8.903, -7.667, -11.786], [-6.842, -8.279, -11.086], [-5.964, -1.802, -10.16], [-2.112, -5.805, -10.017], [-2.139, -2.292, -9.935], [-9.877, -10.191, -9.875], [-6.074, -5.609, -9.873], [-5.868, -10.458, -9.684], [-7.991, -1.974, -8.476], [-4.053, -5.966, -8.359], [-8.11, -5.964, -8.381], [-4.085, -2.007, -8.331], [-3.861, -10.044, -8.258], [-7.942, -10.074, -8.264], [-8.001, -7.974, -7.061], [-8.032, -3.959, -7.076], [-4.004, -7.977, -7.04], [-4.045, -3.992, -7.006], [-7.991, -12.066, -6.971], [0.034, -0.071, -7.015], [-10.0, -8.0, -5.729], [-2.018, -3.987, -5.726], [-6.005, -7.997, -5.734], [-6.049, -4.002, -5.715], [-9.994, -12.026, -5.688], [-5.973, -12.016, -5.703], [-10.005, -10.005, -4.164], [-2.001, -6.003, -4.164], [-6.003, -10.005, -4.164], [-6.003, -6.003, -4.164], [-6.003, -2.001, -4.164], [-2.001, -2.001, -4.164], [-8.004, -10.005, -2.616], [-8.004, -6.003, -2.616], [-4.002, -10.005, -2.616], [-4.002, -6.003, -2.616], [-4.002, -2.001, -2.616], [-8.004, -2.001, -2.616], [-8.004, -8.004, -1.308], [-8.004, -4.002, -1.308], [-4.002, -8.004, -1.308], [-4.002, -4.002, -1.308], [-8.004, -12.006, -1.308], [0.0, 0.0, -1.308], [-10.005, -8.004, 0.0], [-2.001, -4.002, 0.0], [-6.003, -8.004, 0.0], [-6.003, -4.002, 0.0], [-10.005, -12.006, 0.0], [-6.003, -12.006, 0.0], [-10.005, -10.005, 1.549], [-2.001, -6.003, 1.549], [-6.003, -10.005, 1.549], [-6.003, -6.003, 1.549], [-6.003, -2.001, 1.549], [-2.001, -2.001, 1.549], [-8.004, -10.005, 3.098], [-8.004, -6.003, 3.098], [-4.002, -10.005, 3.098], [-4.002, -6.003, 3.098], [-4.002, -2.001, 3.098], [-8.004, -2.001, 3.098], [-8.004, -8.004, 4.406], [-8.004, -4.002, 4.406], [-4.002, -8.004, 4.406], [-4.002, -4.002, 4.406], [-8.004, -12.006, 4.406], [0.0, 0.0, 4.406], [-10.002, -7.98, 5.711], [-2.006, -3.946, 5.735], [-6.008, -7.973, 5.712], [-6.003, -4.068, 5.704], [-10.0, -12.073, 5.721], [-5.999, -11.959, 5.728], [-9.957, -10.036, 7.198], [-2.022, -5.961, 7.267], [-6.007, -2.112, 7.259], [-6.018, -9.947, 7.284], [-1.979, -1.916, 7.302], [-6.013, -6.023, 7.339], [-3.934, -9.808, 8.671], [-8.032, -9.874, 8.8], [-8.049, -5.938, 8.878], [-4.008, -2.102, 8.833], [-7.982, -2.216, 8.869], [-4.01, -5.859, 8.942], [-3.569, -7.906, 10.04], [-4.518, -0.347, 10.249], [-8.347, -4.106, 10.378], [-3.616, -3.923, 10.357], [-8.455, -7.833, 10.196], [-7.442, -0.667, 10.491], [-4.119, -10.308, 10.903], [-7.865, -10.178, 11.124], [-6.018, -11.47, 11.254], [-6.023, -8.195, 10.784], [-4.455, -6.159, 11.892], [-6.292, -4.923, 12.913], [-10.093, -8.346, 12.044], [-9.934, -11.655, 12.189], [-1.983, -4.415, 12.202], [-3.27, -0.895, 12.558], [-7.948, -6.533, 12.58], [-4.551, -3.498, 12.621], [-7.389, -3.008, 12.478], [-0.543, -0.439, 12.74], [-5.807, -9.916, 12.953], [-3.383, -9.973, 13.154], [-2.65, -6.486, 13.174], [-1.631, -2.44, 13.22], [-5.594, -1.596, 13.197], [-5.992, -7.606, 12.861], [-8.321, -9.806, 13.306], [-4.312, -5.766, 14.813], [-9.738, -10.662, 14.88], [-3.026, -8.227, 14.786], [-8.348, -8.176, 14.861], [-3.001, -3.395, 14.937], [-7.041, -1.014, 14.97], [-9.598, -5.757, 14.966], [-4.359, -1.024, 15.058], [-5.684, -8.113, 15.003], [-4.405, -10.654, 15.087], [-8.382, -3.402, 15.031], [-1.733, -0.986, 15.1], [-5.705, -3.376, 15.037], [-6.975, -5.713, 14.984], [-7.077, -10.627, 15.102], [-3.041, -1.849, 17.241], [-5.716, -1.817, 17.234], [-4.367, -4.236, 17.169], [-8.369, -1.827, 17.223], [-7.016, -4.231, 17.225], [-5.674, -6.606, 17.176], [-1.702, -4.224, 17.182], [-8.351, -6.626, 17.178], [-7.03, -9.011, 17.191], [-3.022, -6.622, 17.13], [-9.687, -9.02, 17.132], [-8.396, -11.433, 17.221], [-4.344, -9.015, 17.178], [-11.055, -11.437, 17.223], [-5.719, -11.429, 17.292], [-4.376, -2.676, 19.4], [-7.042, -2.662, 19.408], [-5.699, -5.052, 19.389], [-1.711, -2.67, 19.398], [-8.371, -5.046, 19.365], [-7.024, -7.458, 19.341], [-3.038, -5.047, 19.336], [-9.708, -7.464, 19.32], [-8.381, -9.862, 19.33], [-4.353, -7.44, 19.325], [-11.037, -9.854, 19.369], [-5.715, -0.264, 19.406], [-5.692, -9.833, 19.376], [-0.373, -0.282, 19.403], [-3.056, -0.281, 19.402], [-5.705, -3.527, 21.59], [-8.381, -3.511, 21.548], [-7.048, -5.892, 21.527], [-3.05, -3.498, 21.572], [-9.719, -5.901, 21.477], [-8.369, -8.3, 21.486], [-4.386, -5.887, 21.55], [-3.045, -8.25, 21.524], [-9.699, -10.664, 21.522], [-5.689, -8.258, 21.537], [-4.364, -10.67, 21.544], [-7.047, -1.071, 21.571], [-7.043, -10.679, 21.502], [-1.735, -1.088, 21.57], [-4.381, -1.094, 21.569]]}}], "notes_on_the_results": {"notes": ["in cells 1, 2, 3 and 4 the two interfaces together are rich in the semiconductor's anions, as the search could choose among a face's endings and add atoms; a real contact with fewer to draw on could have another barrier", "in all of its cells the two crystals have mixed, so the interface isn't abrupt: the barrier there is that of the mixed layer found, and not of the contact's own crystal and face, and the interface energy includes the heat of that reaction, as far as this thin cell and short search let it go", "the search could add or remove atoms at the chemical potentials given, as if from a reservoir, and the interface energy includes what that gained; had the two crystals been their only source, with pure elements left over or the alloy's proportions shifted, the same cells would give −0.83 J/m², or less if those elements reacted in turn", "along (001) this ordered alloy is a stack of pure planes, and the search tried only three of each face's four endings, so which parent compound's layer meets the contact, and a surplus of up to a plane, may come from that limit or from only a slight preference"]}, "run_times": ["structure search with the learned potential PET-MAD, 6 runs (129 to 204 atoms): 466 to 771 s each on 16 vCPUs (AMD EPYC, Intel Xeon).", "r²SCAN relaxation in our DFT code, 4 runs (129 to 204 atoms): 148 to 490 s each on 16 vCPUs (AMD EPYC).", "r²SCAN single point in our DFT code (131 atoms): 816 s on 16 vCPUs (AMD EPYC).", "r²SCAN single point in our DFT code, 2 runs (129 to 131 atoms): 185 to 299 s each on 16 vCPUs (AMD EPYC, Intel Xeon).", "r²SCAN single point in our DFT code (204 atoms): 158 s on 60 vCPUs (AMD EPYC)."]}